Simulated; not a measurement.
{"formula": "K2GeAs2", "space_group": "Ibam", "property": "lattice thermal conductivity", "of": {"temperature_K": 600}, "method": {"name": "the phonons' Boltzmann equation with three-phonon, four-phonon and isotope scattering, and wave-like tunnelling between branches, on forces from r²SCAN+rVV10", "program": "The DFT code, phono3py 4.13 and FourPhonon 1.3, with our own scripts for the force constants", "known_error": "In our tests near 300 K, some in PBEsol, crystals that were too anharmonic for this method or had imaginary modes came out at 0.3 to 4 times the measured value."}, "notes": ["Wavevectors q are in the reciprocal axes of the conventional cell. After ≡ comes the shortest equivalent one."], "caution": "Some of these results are doubtful; see the notes after them.", "structure": {"cell": {"a": 6.957, "b": 13.291, "c": 6.528}, "sites": [["K", "8j", 0.1662, 0.3575, 0], ["Ge", "4a", 0, 0, 0.25], ["As", "8j", 0.1736, 0.1039, 0]], "relaxed_in": "r²SCAN+rVV10", "starting_structure": "a measured one from the Crystallography Open Database"}, "values": {"conductivity_W_per_m_K": null}, "ground_state": {"method": "r²SCAN+rVV10", "program": "dft", "energy_above_hull_meV_per_atom": 0, "magnetic_order": "none"}, "notes_on_the_results": {"notes": ["The conductivity isn't settled, since in displacements as large as thermal motion's at 600 K the cubic forces are 30.6% of the harmonic ones, and we trust force constants of the lattice at rest only up to 30%. Its phonons' widths are on average 7.3% of their frequencies. The fitted force constants give no imaginary phonon.", "The solution itself came to 0.76 W/(m K), as a mean over directions. That and the figures below may be far off, and count as no values. In our tests, crystals that were too anharmonic mostly came out at 0.4 to 0.9 times their measured conductivities, but CuI at 4 times. The force constants were fitted to the forces in 128 randomly displaced supercells, with Born charges found by perturbation theory with r²SCAN.", "By direction, the solution came to 0.57 W/(m K) along a, 0.48 along b and 1.23 along c.", "The heat capacity is 1.36 MJ/(m³ K). In displacements as large as classical thermal motion's, the cubic forces are 31% of the harmonic ones. The strongest bonds set that figure, which says little of a loosely held atom. Over all the modes, most of which carry little heat, the phonons' widths are on average 7.3% of their frequencies, and would be 4.7% without four-phonon scattering. Four-phonon collisions make 20% of the scattering of those that carry the heat.", "Half of the heat is carried by phonons below 36 cm⁻¹, and nine tenths below 149, in a spectrum that reaches 279. Half is carried by free paths of over 8.1 nm, in modes that hold 1.2% of the heat capacity. Half is carried by phonons that are faster than 2.0 km/s, and half by those that live longer than 3.0 ps. These medians follow whichever modes still carry the heat, so more scattering can raise them. Those figures are of the mean over directions. In the worst one, half of the heat is carried by modes that hold 0.28% of the heat capacity, and the carriers' velocities have a median component that way of 1.3 km/s, and their lifetimes a median of 4.3 ps. In the best, those are 0.84%, 2.2 km/s and 2.7 ps.", "By frequency, in steps of 25 cm⁻¹ from zero, the shares of the heat are 32, 38, 10, 4, 4, 2, 2, 1, 0 and 4%, with 2% above 250. By branch, counted from the lowest at each wavevector, the first 6 carry 23, 29, 24, 3, 0 and 1%, and the other 24 together 20%.", "These are the 8 modes with the largest shares of the heat on this mesh of 990 wavevectors, each with its number of equivalent wavevectors, its frequency, speed and lifetime, and their joint share: branch 3 at q = (0, 1/5, 1/11), ×4, 22 cm⁻¹, 4.0 km/s, 11 ps, 2.4%; branch 2 at q = (0, 1/5, 0), ×2, 9 cm⁻¹, 1.7 km/s, 99 ps, 2.3%; branch 3 at q = (1/9, 0, 1/11), ×4, 25 cm⁻¹, 3.8 km/s, 10 ps, 2.2%; branch 3 at q = (0, 0, 1/11), ×2, 21 cm⁻¹, 4.6 km/s, 12 ps, 1.9%; branch 2 at q = (1/9, 0, 0), ×2, 10 cm⁻¹, 1.8 km/s, 63 ps, 1.8%; branch 3 at q = (1/9, 1/5, 1/11), ×8, 28 cm⁻¹, 3.1 km/s, 7.5 ps, 1.8%; branch 2 at q = (0, 2/5, 1/11), ×4, 23 cm⁻¹, 4.1 km/s, 6.9 ps, 1.3%; branch 2 at q = (1/9, 1/5, 1/11), ×8, 22 cm⁻¹, 2.6 km/s, 7.4 ps, 1.3%. The modes nearest Γ also stand for the longer waves that the mesh misses, so their shares, and those of the lowest frequencies, depend on the mesh. The four-phonon rates are sampled at random, so the lifetime and share of a mode that is scattered mostly that way can be far off.", "It would be 25% higher without four-phonon scattering, the same with one isotope of each element, and the same by relaxation times, which treat every collision as resisting the flow. Tunnelling between modes gives 18% of it, or 0.14 W/(m K), which is left out of the shares of the heat above. Our own correction for the longest sound waves, which phono3py's mesh samples poorly, gives 8% of the conductivity. In grains of 100 nm, whose walls scatter every phonon, it is 0.67 W/(m K), or 88% as much. That includes 0.14 W/(m K) of tunnelling, which was calculated again with the walls' scattering added to the modes' widths. Of the heat in those grains, tunnelling aside, half is carried below 40 cm⁻¹ and nine tenths below 165, and the lowest three branches carry 72%. With tunnelling, the conductivity within such a grain is 0.48 W/(m K) along a, 0.41 along b and 1.11 along c. Tunnelling isn't calculated again for the mean values without four-phonon scattering and with one isotope of each element, but is held at 0.14 W/(m K).", "By the fitted force constants, the lowest optical mode at Γ is 67 cm⁻¹, with 93% of its kinetic energy on As; and the lowest mode of the waves that double the cell, at the zone-boundary point q = (0, 0, 1) ≡ (0, 1, 0), is 16 cm⁻¹, moving the atoms mostly along c, with 53% of its kinetic energy on As, 26% on Ge and 21% on K. Under 40 cm⁻¹ the fit can be off by tens of cm⁻¹, and can hide a weak instability. A mode can be low because its atoms are heavy, so these shares needn't show which atom is held most loosely.", "At 600 K its phonons are strongly damped. Heat then also shifts their frequencies, which is left out, and can change the value by a third or more.", "A separate calculation of its harmonic spectrum, by frozen waves, found no imaginary mode at its own wavevectors.", "The remaining notes are on the crystal's structure and ground state.", "At its size, the gap in r²SCAN+rVV10 is typically 20 to 40% too narrow, by our tests, and can be under half the real one."]}, "run_times": {"this_property": ["Drawing of randomly displaced supercells: 2 s on 4 vCPUs (AMD EPYC).", "r²SCAN+rVV10 single point, 120 runs: from 4 s (40 atoms, 4 k-points) to 21 s (50 atoms, 9 k-points) on 16 vCPUs (AMD EPYC), summing to 25 min.", "r²SCAN+rVV10 single point, 12 runs (30 atoms, 6 k-points): 20 to 26 s each on 4 vCPUs (AMD EPYC), summing to 4.9 min.", "r²SCAN DFPT permittivity and Born charges with their ground state (10 atoms, 75 k-points, further k-points of its own for the field's response): 34 s on 4 vCPUs (Intel Xeon 6975P-C).", "phono3py and FourPhonon, phonon Boltzmann transport with three-phonon scattering and randomly sampled four-phonon processes, after a fit of force constants to given forces (10 atoms, 990 three-phonon q-points): 3.7 min on 16 vCPUs (AMD EPYC).", "Together these used 8.0 vCPU-hours."]}}